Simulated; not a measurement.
{"formula": "BaLaZrN3", "space_group": "P2_1/m", "property": "orbital make-up of the electronic states", "method": {"name": "r²SCAN, with Löwdin's projections of the states", "program": "our DFT code", "known_error": "In our tests on 61 crystals, our DFT code and VASP agreed within 0.05 eV on a centre and 1 point on a share nine times in ten, but another choice of orbitals often changes a share by 10 to 60% of itself, and typically moves a centre by 0.1 eV, or by 0.3 for an early metal's d and 0.7 for a metal's p."}, "notes": ["Our DFT code projects the states on free atoms' orbitals, made orthogonal by Löwdin's method, and our own script averages over energy, so counts and shares are approximate.", "A shell's centre is the mean energy of the middle 80% of its filled states, over all its element's atoms, and its marks are the means around their 10% and 90% points. Its count includes its share of the bonds, so a formally empty shell has one too.", "What a shell has below the lowest energy that is counted, as in the 2s bands of N, O and F, is left out, so its count can be short.", "Energies are from the valence-band top, and states are counted down to −12 eV, or −17 for Ba 5p. A shell may have gaps between its marks, so its centre is a mean and needn't be a level. Weight in a distant band can pull a mark far out, and the centre too.", "The shares of the highest filled and the lowest empty state are means over any states that are degenerate with them. Those within 0.3 eV can differ, since a flatter band nearby can outweigh that state.", "The rest of the states lies in shells that aren't named, such as most elements' outer s, or in no orbital, as between the atoms. Most metals' empty p shells aren't projected on, so their neighbours' counts and shares take in part of that weight.", "The empty d shell of Ba is projected on for the shares, and not for the counts.", "The d shells of Ba and La are wide enough to take in part of the neighbours' states, so their weight in the filled states can be too high.", "The f shell of La is empty in the free atom, so its count is mixed in from other states, and its weight in the filled states depends much on the projection.", "r²SCAN puts the empty f levels of La too low, so their share of the lowest empty states can be too high.", "These states are calculated without spin–orbit coupling, which would split Ba 5p.", "The remaining notes are on the crystal's structure and ground state.", "The gap in r²SCAN is typically 20 to 30% too narrow, by our tests."], "structure": {"cell": {"a": 6.348, "b": 3.802, "c": 9.007, "beta": 102.67}, "sites": [["Ba", "2e", 0.137, 0.25, 0.186], ["La", "2e", 0.7413, 0.25, 0.4581], ["Zr", "2e", 0.3802, 0.25, 0.8538], ["N", "2e", 0.0802, 0.25, 0.6659], ["N", "2e", 0.5469, 0.25, 0.6775], ["N", "2e", 0.6824, 0.25, 0.0534]], "relaxed_in": "r²SCAN", "starting_structure": "a calculated one from the Alexandria database"}, "values": {"filled_shells": {"Ba 5p": {"electrons_per_atom": 5.9, "centre_eV": -12.57, "lower_mark_eV": -13.7, "upper_mark_eV": -11.2}, "La 5d": {"electrons_per_atom": 1.6, "centre_eV": -1.99, "lower_mark_eV": -6.2, "upper_mark_eV": -0.9}, "La 4f": {"electrons_per_atom": 0.2, "centre_eV": -1.34, "lower_mark_eV": -4.1, "upper_mark_eV": -0.5}, "Zr 4d": {"electrons_per_atom": 2.2, "centre_eV": -2.69, "lower_mark_eV": -4.5, "upper_mark_eV": -1.4}, "N 2p": {"electrons_per_atom": 4.2, "centre_eV": -1.85, "lower_mark_eV": -3.2, "upper_mark_eV": -0.7}}, "shares_within_0.3_eV_of_the_valence_band_top_percent": {"N 2p": 83, "La 4f": 4, "Ba 5d": 4, "La 5d": 3, "Zr 4d": 1, "the rest": 5}, "shares_within_0.3_eV_of_the_conduction_band_bottom_percent": {"La 5d": 40, "Ba 5d": 31, "Zr 4d": 14, "N 2p": 5, "La 4f": 3, "the rest": 7}, "shares_of_the_highest_filled_state_percent": {"N 2p": 85, "La 4f": 7, "Ba 5d": 3, "La 5d": 1, "the rest": 4}, "shares_of_the_lowest_empty_state_percent": {"Ba 5d": 45, "La 5d": 34, "Zr 4d": 5, "La 4f": 4, "N 2p": 3, "the rest": 9}}, "ground_state": {"method": "r²SCAN", "program": "our DFT code", "energy_above_hull_meV_per_atom": 54, "magnetic_order": "none"}, "notes_on_the_results": {"notes": ["The highest energy at which Ba 5p holds most of the states is −12.09 eV, with no empty range between that and the next filled states."]}, "run_times": {"this_property": ["Our DFT code, r²SCAN single point with density of states, 2 runs (12 atoms, 84 k-points, 945-point k-mesh for the density of states): 26 to 28 s each on 16 vCPUs (AMD EPYC).", "Of these, the runs added for the analysis of the shells (methods run: r²SCAN) used 7.5 vCPU-minutes.", "Of these, the runs added for the analysis of the band edges (methods run: r²SCAN) used 6.9 vCPU-minutes.", "A calculation may also rest on runs that weren't added for it."]}}